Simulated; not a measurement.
{"formula": "SrVTeO6", "space_group": "P-31c", "property": "infrared spectrum", "method": {"name": "r²SCAN, from the harmonic vibrations at Γ and the Born charges, with those charges from Berry phases, and with the electronic permittivity in HSE06", "program": "dft", "known_error": "In our tests of r²SCAN on 200 measured infrared and Raman lines of 41 crystals, half of the frequencies were within 1.6% and nine in ten within 7%, soft ones worst, but no intensity was compared with a measurement; none of those tests was on a magnet."}, "notes": ["In our tests HSE06's electronic permittivity was 5% below the measured one in MnO, and 7 to 25% below PBEsol+U's in four oxides.", "By symmetry, the optical modes are 3A1g + 8Eg, seen in Raman spectra alone; 5A2u + 9Eu, seen in infrared spectra alone; and 4A1u + 5A2g, seen in neither.", "Only a few kinds of bond are examined in naming a mode's motion, so it may also stretch others.", "The magnetic order has less symmetry than the atoms, and the modes are averaged over its domains, so any splitting that it causes is left out.", "The lines are at their harmonic, transverse frequencies. Stability away from Γ wasn't calculated. Intensities are areas, averaged over directions and for a mole of the formula as it's written. A relative one has the largest as 100, and is null where symmetry forbids the line. Brackets give the direction of the field that is absorbed. Only the main shares of the kinetic energy are given.", "The values leave out spin–orbit coupling.", "The remaining notes are on the crystal's structure and ground state.", "r²SCAN can choose the wrong magnetic order, or give one to a crystal that really has none."], "caution": "The crystal's structure or ground state is in some doubt; see the notes after the results.", "structure": {"cell": {"a": 5.165, "c": 10.699}, "sites": [["Sr", "2b", 0, 0, 0], ["V", "2c", "1/3", "2/3", 0.25], ["Te", "2d", "2/3", "1/3", 0.25], ["O", "12i", 0.0004, 0.3881, 0.6487]], "relaxed_in": "r²SCAN", "starting_structure": "a calculated one from the Alexandria database"}, "values": {"infrared_active_lines": 14, "strongest_line_cm-1": 336, "its_intensity_km_per_mol": 2614, "total_intensity_km_per_mol": 6811, "highest_polar_longitudinal_frequency_cm-1": 729, "lines": [{"frequency_cm-1": 66, "symmetry": "Eg", "relative_intensity": null, "raman_active": true, "kinetic_energy": "Te 48%, O 34%, V 18%"}, {"frequency_cm-1": 102, "symmetry": "A2g", "relative_intensity": null, "raman_active": false, "kinetic_energy": "Te 50%, O 35%"}, {"frequency_cm-1": 102, "symmetry": "Eu (⊥ c)", "relative_intensity": 0, "raman_active": false, "kinetic_energy": "Sr 99%"}, {"frequency_cm-1": 122, "symmetry": "Eu (⊥ c)", "relative_intensity": 7, "raman_active": false, "kinetic_energy": "Sr 75%"}, {"frequency_cm-1": 139, "symmetry": "A2u (∥ c)", "relative_intensity": 6, "raman_active": false, "kinetic_energy": "Sr 65%, O 24%"}, {"frequency_cm-1": 164, "symmetry": "A2g", "relative_intensity": null, "raman_active": false, "kinetic_energy": "V 53%, Te 35%"}, {"frequency_cm-1": 166, "symmetry": "A2u (∥ c)", "relative_intensity": 0, "raman_active": false, "kinetic_energy": "V 48%, Te 38%"}, {"frequency_cm-1": 182, "symmetry": "A1u", "relative_intensity": null, "raman_active": false, "kinetic_energy": "Sr 98%"}, {"frequency_cm-1": 196, "symmetry": "Eu (⊥ c)", "relative_intensity": 2, "raman_active": false, "kinetic_energy": "O 99%"}, {"frequency_cm-1": 213, "symmetry": "Eg", "relative_intensity": null, "raman_active": true, "kinetic_energy": "O 99%"}, {"frequency_cm-1": 262, "symmetry": "A2u (∥ c)", "relative_intensity": 2, "raman_active": false, "kinetic_energy": "O 77%"}, {"frequency_cm-1": 268, "symmetry": "A2g", "relative_intensity": null, "raman_active": false, "kinetic_energy": "O 88%"}, {"frequency_cm-1": 273, "symmetry": "A1u", "relative_intensity": null, "raman_active": false, "kinetic_energy": "O 98%"}, {"frequency_cm-1": 281, "symmetry": "Eu (⊥ c)", "relative_intensity": 1, "raman_active": false, "kinetic_energy": "O 58%, V 23%, Te 18%"}, {"frequency_cm-1": 289, "symmetry": "A1g", "relative_intensity": null, "raman_active": true, "kinetic_energy": "O 100%"}, {"frequency_cm-1": 292, "symmetry": "Eg", "relative_intensity": null, "raman_active": true, "kinetic_energy": "O 52%, V 29%, Te 20%"}, {"frequency_cm-1": 336, "symmetry": "Eu (⊥ c)", "relative_intensity": 100, "raman_active": false, "kinetic_energy": "O 66%, V 30%"}, {"frequency_cm-1": 339, "symmetry": "Eg", "relative_intensity": null, "raman_active": true, "kinetic_energy": "O 69%, V 26%"}, {"frequency_cm-1": 412, "symmetry": "Eu (⊥ c)", "relative_intensity": 38, "raman_active": false, "kinetic_energy": "O 61%, Te 24%"}, {"frequency_cm-1": 421, "symmetry": "Eg", "relative_intensity": null, "raman_active": true, "kinetic_energy": "O 68%, Te 20%"}, {"frequency_cm-1": 493, "symmetry": "Eu (⊥ c)", "relative_intensity": 42, "raman_active": false, "kinetic_energy": "O 92%", "motion": "stretches V–O"}, {"frequency_cm-1": 497, "symmetry": "Eg", "relative_intensity": null, "raman_active": true, "kinetic_energy": "O 91%", "motion": "stretches V–O"}, {"frequency_cm-1": 568, "symmetry": "Eu (⊥ c)", "relative_intensity": 21, "raman_active": false, "kinetic_energy": "O 94%", "motion": "stretches Te–O"}, {"frequency_cm-1": 571, "symmetry": "A2u (∥ c)", "relative_intensity": 7, "raman_active": false, "kinetic_energy": "O 88%", "motion": "stretches V–O"}, {"frequency_cm-1": 577, "symmetry": "A2g", "relative_intensity": null, "raman_active": false, "kinetic_energy": "O 95%", "motion": "stretches V–O and Te–O"}, {"frequency_cm-1": 577, "symmetry": "Eg", "relative_intensity": null, "raman_active": true, "kinetic_energy": "O 94%", "motion": "stretches Te–O"}, {"frequency_cm-1": 636, "symmetry": "A2u (∥ c)", "relative_intensity": 28, "raman_active": false, "kinetic_energy": "O 70%, Te 16%", "motion": "stretches Te–O"}, {"frequency_cm-1": 639, "symmetry": "A1g", "relative_intensity": null, "raman_active": true, "kinetic_energy": "O 100%", "motion": "stretches V–O"}, {"frequency_cm-1": 641, "symmetry": "A1u", "relative_intensity": null, "raman_active": false, "kinetic_energy": "O 100%", "motion": "stretches V–O"}, {"frequency_cm-1": 684, "symmetry": "Eu (⊥ c)", "relative_intensity": 7, "raman_active": false, "kinetic_energy": "O 93%", "motion": "stretches Te–O"}, {"frequency_cm-1": 690, "symmetry": "A1u", "relative_intensity": null, "raman_active": false, "kinetic_energy": "O 99%", "motion": "stretches Te–O"}, {"frequency_cm-1": 690, "symmetry": "A1g", "relative_intensity": null, "raman_active": true, "kinetic_energy": "O 100%", "motion": "stretches Te–O"}, {"frequency_cm-1": 690, "symmetry": "Eg", "relative_intensity": null, "raman_active": true, "kinetic_energy": "O 93%", "motion": "stretches Te–O"}, {"frequency_cm-1": 724, "symmetry": "A2g", "relative_intensity": null, "raman_active": false, "kinetic_energy": "O 70%, V 18%"}]}, "ground_state": {"method": "r²SCAN", "program": "dft", "energy_above_hull_meV_per_atom": 22, "magnetic_order": "antiferromagnetic"}, "notes_on_the_results": {"notes": ["The Born charges, as means over directions and each element's atoms, are 2.73 for Sr, 4.10 for V, 4.88 for Te and −1.95 for O. A line's dipole needn't follow from the mean Born charges, since their principal values run from 2.67 to 4.82 for V, from 2.50 to 6.08 for Te and from −3.00 to −1.03 for O.", "The remaining notes are on the crystal's structure and ground state.", "Without a U, the gap in r²SCAN of a compound with moments on an open d shell can be several times too narrow."]}, "run_times": {"this_property": ["r²SCAN finite-difference Γ-point phonons with their ground state (36 atoms, 54 k-points, spin-polarised): 34 min on 16 vCPUs (Intel Xeon).", "r²SCAN single point with Berry-phase polarisation, 28 runs (36 atoms, 140 k-points, spin-polarised): 46 s to 5.3 min each on 16 vCPUs, summing to 93 min.", "HSE06 single point (36 atoms, 20 k-points, spin-polarised): 3.3 min on 16 vCPUs (Intel Xeon).", "HSE06 DFPT permittivity and Born charges with their ground state (36 atoms, 20 k-points, further k-points of its own for the field's response, spin-polarised): 23 min on 32 vCPUs (Intel Xeon).", "Together these used 47 vCPU-hours."]}}